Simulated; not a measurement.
{"formula": "ZrCrNi4", "space_group": "F-43m", "property": "Bader charges", "method": {"name": "r²SCAN, with Bader's analysis of the density", "program": "our DFT code", "known_error": "In our tests on over 100 crystals, our DFT code's and VASP's mean charges of an element differed by 0.01 e in the median, and by about 0.3 e at most, in perchlorates, where our DFT code's match a calculation with all the electrons."}, "notes": ["A Bader charge is not an oxidation state: in a salt it's usually smaller, and in an alloy it also counts how the atoms share the space.", "Our own script averages the atoms' charges, and gives any maximum of the density on a bond between two like atoms of a non-metal or metalloid to those atoms.", "Electrons between the atoms, as in an electride, count as an atom's unless the density has a maximum there.", "The remaining notes are on the crystal's structure and ground state.", "r²SCAN puts the magnetic metals Cr, Fe and Co too low in energy beside many of their compounds, so one that has been made can seem unstable, most of all where that element is among its competing phases.", "r²SCAN can give a metal moments that are too large, or that the real one lacks, and can choose the wrong order."], "structure": {"cell": {"a": 6.755}, "sites": [["Zr", "4a", 0, 0, 0], ["Cr", "4c", 0.25, 0.25, 0.25], ["Ni", "16e", 0.6241, 0.6241, 0.6241]], "relaxed_in": "r²SCAN", "starting_structure": "a calculated one from the Alexandria database"}, "values": {"mean_charges_e": {"Zr": 1.59, "Cr": 0.58, "Ni": -0.54}, "mean_basin_volumes_Å3": {"Zr": 13.1, "Cr": 12.5, "Ni": 12.9}}, "ground_state": {"method": "r²SCAN", "program": "our DFT code", "energy_above_hull_meV_per_atom": 13, "magnetic_order": "antiferromagnetic"}, "run_times": {"this_property": ["Our DFT code, r²SCAN single point with Bader charges (24 atoms, 288 k-points, spin-polarised): 2.8 min on 16 vCPUs (Intel Xeon)."]}}